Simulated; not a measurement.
{"formula": "C2H8NNaO6P2", "space_group": "P-1", "property": "Seebeck coefficient against doping and temperature", "of": {"carriers": "holes"}, "method": {"name": "Boltzmann equation at a constant relaxation time, on HSE06's bands with spin–orbit coupling, as our own script fitted them to its levels and r²SCAN's", "program": "The DFT code and BoltzTraP2 26.3.1", "known_error": "In our only tests with gaps over 1 eV in r²SCAN, on three oxides and TiCoSb, whose gaps reach 2.2 eV, it fell short of all 14 measured coefficients, typically by a third. Our checks add no k-points between the lines that a note describes, so a value can occasionally be off by several times what they show, above all where many bands cross near an edge, as in a supercell."}, "notes": ["Each mass is that of one parabolic band with as many holes and the same conductivity or Seebeck coefficient.", "The values without an axis are for grains of all orientations side by side. In so low a symmetry the axes are the conductivity's principal ones, which are found anew at each doping and temperature.", "While one sign of carrier conducts, the coefficient depends on how the relaxation time changes with energy, and not on its length. The second set of values has scattering in proportion to the density of states, which in doped crystals missed measurements by more, nearly always falling short, and sometimes had the wrong sign.", "The highest power factor is sought among the dopings of 10¹⁷ to 10²¹ per cm³ that give the coefficient the carriers' own sign, and leave the Fermi level within 0.5 eV of the gap.", "Doping only moves the Fermi level in the static crystal's bands, which is crude at 10²¹ per cm³. Phonon drag and polarons are left out, and whether the crystal can be so doped or so heated isn't calculated.", "The remaining notes are on the crystal's structure and ground state.", "The gap in r²SCAN+rVV10 is typically 20 to 30% too narrow, by our tests."], "structure": {"cell": {"a": 5.502, "b": 7.965, "c": 8.99, "alpha": 98.56, "beta": 101.96, "gamma": 101.45}, "sites": [["Na", "2i", 0.0506, 0.3711, 0.3499], ["C", "2i", 0.2536, 0.1966, 0.7687], ["C", "2i", 0.3002, 0.2928, 0.9362], ["P", "2i", 0.3483, 0.9878, 0.7675], ["P", "2i", 0.4044, 0.3437, 0.6532], ["O", "2i", 0.1703, 0.8855, 0.8591], ["O", "2i", 0.2413, 0.4721, 0.6332], ["O", "2i", 0.2728, 0.8823, 0.6045], ["O", "2i", 0.3138, 0.5941, 0.2754], ["O", "2i", 0.3485, 0.2223, 0.4852], ["O", "2i", 0.3742, 0.9749, 0.1481], ["N", "2i", 0.028, 0.844, 0.3009], ["H", "2i", 0.0824, 0.8962, 0.4183], ["H", "2i", 0.0983, 0.7314, 0.289], ["H", "2i", 0.1316, 0.9254, 0.2441], ["H", "2i", 0.23, 0.4118, 0.9389], ["H", "2i", 0.2014, 0.2111, 1.0031], ["H", "2i", 0.2473, 0.9162, 0.9757], ["H", "2i", 0.4998, 0.188, 0.4549], ["H", "2i", 0.5033, 0.328, 0.9927]], "relaxed_in": "r²SCAN+rVV10", "starting_structure": "a measured one from the Crystallography Open Database"}, "values": {"net_doping_per_cm3": [1e+18, 1e+19, 1e+20, 1e+21], "seebeck_coefficient_microvolt_per_K": {"300 K": [662, 463, 267, 88], "600 K": [732, 533, 336, 144], "900 K": [766, 568, 369, 172]}, "seebeck_coefficient_with_scattering_by_density_of_states_microvolt_per_K": {"300 K": [626, 428, 234, 68], "600 K": [701, 503, 305, 115], "900 K": [739, 541, 343, 147]}, "seebeck_coefficient_by_axis_microvolt_per_K": {"best conducting": {"300 K": [666, 468, 271, 87], "600 K": [732, 534, 336, 144], "900 K": [767, 569, 371, 175]}, "second": {"300 K": [655, 457, 262, 90], "600 K": [730, 532, 335, 143], "900 K": [762, 564, 366, 166]}, "third": {"300 K": [670, 472, 273, 79], "600 K": [736, 537, 339, 152], "900 K": [778, 580, 382, 190]}}, "conductivity_over_relaxation_time_1e18_per_ohm_m_s": {"300 K": [0.009, 0.09, 0.88, 7.1], "600 K": [0.0069, 0.069, 0.68, 6.0], "900 K": [0.0055, 0.055, 0.55, 4.9]}, "conductivity_over_relaxation_time_by_axis_1e18_per_ohm_m_s": {"best conducting": {"300 K": [0.014, 0.14, 1.4, 12], "600 K": [0.011, 0.11, 1.1, 9.5], "900 K": [0.0088, 0.088, 0.87, 7.8]}, "second": {"300 K": [0.011, 0.11, 1.1, 8.6], "600 K": [0.0085, 0.085, 0.84, 7.3], "900 K": [0.0068, 0.068, 0.67, 5.9]}, "third": {"300 K": [0.0016, 0.016, 0.16, 1.3], "600 K": [0.0013, 0.013, 0.13, 1.1], "900 K": [0.0011, 0.011, 0.11, 0.96]}}, "fermi_level_below_the_valence_band_top_eV": {"300 K": [-0.14, -0.08, -0.02, 0.07], "600 K": [-0.34, -0.22, -0.1, 0.05], "900 K": [-0.55, -0.37, -0.19, 0.01]}, "conductivity_mass_in_electron_masses": {"300 K": [3.1, 3.1, 3.2, 4.0], "600 K": [4.1, 4.1, 4.1, 4.7], "900 K": [5.1, 5.1, 5.1, 5.7]}, "seebeck_mass_in_electron_masses": {"300 K": [3.7, 3.7, 3.6, 3.1], "600 K": [3.2, 3.2, 3.1, 2.9], "900 K": [2.8, 2.8, 2.7, 2.5]}, "highest_power_factor_over_relaxation_time_1e10_W_per_m_K2_s": {"300 K": 7.9, "600 K": 13, "900 K": 15}, "doping_at_that_power_factor_per_cm3": {"300 K": 3e+20, "600 K": 6e+20, "900 K": 8e+20}, "seebeck_coefficient_at_that_power_factor_microvolt_per_K": {"300 K": 170, "600 K": 181, "900 K": 189}, "gap_of_these_bands_eV": 7.23}, "ground_state": {"method": "r²SCAN+rVV10", "program": "dft", "energy_above_hull_meV_per_atom": 82, "magnetic_order": "none"}, "notes_on_the_results": {"notes": ["The bands are r²SCAN's, corrected by a fit to HSE06's own levels at 37 k-points. Near the edges the fit misses a point that is left out of it by about 3 meV, on average.", "The bands have a gap of 7.23 eV, against a gap of 6.19 eV in r²SCAN with spin–orbit coupling.", "Within 0.3 eV of their top, the valence bands have maxima at the zone-boundary point k = (0, 0, 0.5) (one valley) and at a point near k = (0.04, 0.19, 0.21) (2 valleys, 0.13 eV lower). Here k is in the reciprocal axes of the conventional cell. Valleys with a barrier of under 15 meV between them count as one. Where two bands cross, the interpolation can make the crossing look like a valley.", "The sums count the calculated bands' states within 1.2 eV of the band edges, with BoltzTraP2's limit on the Fermi function's argument (fd._FD_XMAX) set to 60. For the second set, our script finds the mean squared velocity at each energy in bins of 0.005 meV, on up to eight randomly shifted k-meshes.", "BoltzTraP2 interpolated the bands from 1,106 k-points that symmetry leaves distinct, and misses further points near the edges by about 1 meV. The crystal's lattice planes lie up to 8.6 Å apart, so each k-point near a band edge was put on a line of 16 across the zone, at right angles to those planes. As a check, the sums were repeated with lines of half as many, and with a Fourier series that is smoother from one line to the next, each time with other random shifts. That changes the given tables of Seebeck coefficients and conductivities by 2% or less, with a coefficient's size taken as at least 86 μV/K and at most 500."]}, "run_times": {"this_property": ["r²SCAN single point, 2 runs (40 atoms): 6 s (24 k-points) and 15 s (112 k-points) on 16 vCPUs (AMD EPYC).", "r²SCAN single point with band energies, 2 runs (40 atoms, 24 k-points): 11 s (bands at 15 k-points) and 19 s (bands at 112 k-points) on 16 vCPUs (AMD EPYC).", "r²SCAN+SOC single point with band energies, 5 runs (40 atoms, 24 k-points): from 13 s (bands at 7 k-points) to 79 s (bands at 52 k-points) on 16 vCPUs, summing to 3.4 min.", "Gaussian-process model of a hybrid's correction to the bands, 3 runs: 2 to 3 s each on 4 vCPUs (AMD EPYC), summing to 7 s.", "HSE06+SOC single point with band energies, 3 runs (40 atoms, 12 k-points, light settings): from 1.8 min (bands at 9 k-points) to 2.2 min (bands at 12 k-points) on 32 vCPUs (Intel Xeon), summing to 6.2 min.", "r²SCAN+SOC single point with band energies, 10 runs (40 atoms, 24 k-points): from 83 s (bands at 94 k-points) to 6.9 min (bands at 95 k-points) on 16 vCPUs (Intel Xeon), summing to 30 min.", "BoltzTraP2, band interpolation and Boltzmann transport, 3 runs (40 atoms, 13 bands): from 13 s (554 irreducible k-points) to 22 s (1,106 irreducible k-points) on 4 vCPUs (AMD EPYC), summing to 56 s.", "BoltzTraP2, band interpolation and search for valleys (40 atoms, 13 bands, 171 irreducible k-points): 2 s on 4 vCPUs (AMD EPYC).", "Together these used 13 vCPU-hours."]}}